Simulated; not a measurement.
{"film": "amorphous InGaZnO₄ of low density (5.24 g/cm³)", "defect": "one added O", "series": "Added O atoms in amorphous InGaZnO₄ of low density (5.24 g/cm³), from site to site", "method": "Plane-wave PAW DFT in our DFT code, at the one k-point (¼, ¼, ¼) and at the film's own fixed lattice. r²SCAN found the structures, with the middle of a smooth cutoff at 330 eV in the searches and then at 540 eV. HSE06, DD-PBE0 and HISS are single points at those structures, at 510 eV. DD-PBE0 has 1/ε∞ = 0.307 of exact exchange, by the film's calculated ε∞, and HISS is a double range-separated hybrid. An even number of electrons was relaxed without spin, and then tested for a lower magnetic state in r²SCAN, but in the hybrids only at a peroxide's saddles with a narrow gap. \"HSE06, relaxed\" is no single point, but has each structure converged again in HSE06. At each charge DFT relaxed starting structures about the site. Where a first round of those gave a form of the wanted sort, with an even number of electrons, a learned potential proposed more. The lowest form of that sort was taken, which needn't be the lowest in the cell. Where hops were searched, it then settled, step by step, into any lower minimum that it reaches with its charge kept, either over less than 0.2 eV or, if that minimum is no hop away, by a way no higher than its lowest hop. The film wasn't annealed about it. At −2 the added O is an oxide ion like the rest, and is taken to be the one that is left over when all O are matched to the perfect film's sites by the least movement. At 0 two O are bonded, as a peroxide. The first starts lay within about 3.5 Å of the chosen O, and were followed wherever they relaxed to. The charge −1, which has one hole within 4.2 Å of the added O, was searched from their forms. A single hole counts as trapped if two atoms have at least 0.45 of its spin in r²SCAN, by Hirshfeld's moments. r²SCAN tends to spread a hole, and to distort the film too little about it. It may find none where a hybrid would, and the hybrids' single points may bind one too weakly. That, or a missed form, would make the correlation energy U too low. So a hole was also relaxed in HSE06 directly, with the metals pushed back from one O near the defect, and the spin set there. It began from r²SCAN's lowest minimum, or from the form with no hole, and r²SCAN's starts may include its result. In \"HSE06, relaxed\", levels and comparisons between sites take the lower of the two forms, unless that hole went over 4.2 Å away. Where it's over 0.1 eV the lower, those comparisons leave out the other methods' values that involve this charge, as a film's means always do. They leave out those values in every method where HSE06's hole didn't stay at the defect, and r²SCAN's lies over 0.2 eV above one that spread or went elsewhere. A formation energy has the Fermi level at the same method's conduction edge, counts O from ½O₂ at rest, and has Kumagai and Oba's correction for a charge's images. A level (q/q′) is the Fermi level at which those charges' lowest forms tie. Unless they say otherwise, levels are counted from the same method's conduction edge in the perfect cell, with its atoms at rest, so a positive one is in the band. The valence edge is that cell's highest filled level, and a level under it means that the holes would rather be in the band. Two charges' forms may lie at different places, and what is calculated from both then includes the energy of that move. The edges are from a 2×2×2 mesh through Γ. Electrons that spread over more than a quarter of the atoms are the band's, and give no value. Atoms' charges and spins, lengths and harmonic wavenumbers are r²SCAN's, the last with all but the defect's own atoms held. A free energy adds the ideal gases, those atoms' modes and an O₂'s spin states, less the chosen O's three modes for each O of the film that those atoms include or replace, and no other change in the film's vibrations or edges. To see whether the glass itself had relaxed, each of r²SCAN's forms was undone and relaxed, which can miss a gain. A form one hop away wasn't, and may include one. It's the end of a hop that was recorded, and others may end lower. In, Ga and Zn count as bonded to O, F or N within 2.65, 2.35 and 2.5 Å, and to Cl within 0.35 more. Two anions are bonded within 2.1 Å, or 2.3 with Cl. A metal's count of O leaves out an added O₂. Its bond to O is broken or made if it passes that length by 0.15 Å on both sides. Coordinates are in Å from the middle of the defect's anions, or from the O that has most of a lone hole, as are a form's distances to the chosen site and to other forms. The film's change leaves out any atom that is added or taken out, with its bonds.", "film's_making": "The film is modelled by 8 cubic, periodic and stoichiometric cells of 168 atoms, with no surface and no hydrogen of their own. A learned potential cooled each from a melt, at 10 K/ps from 1,900 to 700 K, in a swollen box that it then released, which left it less dense, with wider voids. r²SCAN relaxed the cells to zero pressure, though a cube keeps a shear stress of about 1 GPa, and aged them: it put a vacancy (neutral, and +2) or a proton at each O, or a hydride beside each metal atom, relaxed, undid that and relaxed again, and kept any form that was over 0.04 eV lower with no O–O or metal–metal bond. A wider search can still find lower ones. A sputtered or ALD film isn't made so, and its structure may differ.", "known_errors": "At 30 sites of ten such defects in three compositions, r²SCAN's search was repeated with up to twice the starts and other random shakes. Of their 55 forms, 51 kept their energy within 0.05 eV. The other four differed by 0.3 to 0.5 eV (20 to 35% of r²SCAN's mean gap), two each way, so a search can miss a lower form. In cells four times as large, relaxed again in r²SCAN at the lower cutoff and with no new search, 55 formation energies moved by 0.13 eV, and 39 levels by 0.12 (root mean squares; both about 9% of that gap). Those of charged added O, of two holes and of two trapped electrons moved by up to 0.5. At the same structures, 16 r²SCAN levels differed in VASP by 0.04 eV, and 47 formation energies by 0.08 (root mean squares; 3 and 6% of that gap). From each method's conduction edge, 27 two-electron levels of added O, and of N, F or Cl in an O's place, lay on average 0.60 eV higher in r²SCAN than in the RPA with G₀W₀'s edge, and 0.42 higher in HSE06 (20 and 14% of G₀W₀'s gap). DD-PBE0's and HISS's differed from the RPA's by 2 and 4% of it (root mean squares).", "lab_check": "No energy or level of this defect in an amorphous film was compared with a measurement, so those and their trends with composition are unchecked. We found no sound measured energy of a peroxide of In, Ga or Zn. In crystals, the enthalpies of making Li₂O₂, SrO₂ and BaO₂ from their metals' oxides and O₂ were compared with measured ones, at 298 K and with r²SCAN's harmonic modes. HSE06's were too high by 0.29 eV for each added O (a root mean square; 49% of their size), which misses our bar of 0.2 eV, DD-PBE0's by 49%, HISS's by 41% and r²SCAN's by 27%. HSE06's changes between metals were off by 17% of the measured changes, within our bar of 50%. HSE06's gap of amorphous InGaZnO₄ is 21% under measured ones, and DD-PBE0's and HISS's are 8 to 9% over.", "cell": {"atoms": "In24 Ga24 Zn24 O96", "side_Å": 13.11, "film's_density_g/cm³": 5.24}, "site": "cell 2, site 117, an O that was chosen at random, apart from its cell's others", "cell's_gap_eV": {"r²SCAN": 1.27, "HSE06": 2.42, "DD-PBE0": 3.67, "HISS": 3.29, "HSE06, relaxed": 2.49}, "calculated_static_permittivity_in_the_correction": 10.0, "charges": [{"charge": "0", "starting_structures": "42", "it_is": "a peroxide ion", "bonds": ["O–O at 1.450 Å"], "its_anions": [{"atom": "O", "its_metals_(and_how_many_O_each_has)": "Ga at 1.93 Å (5 O), In at 2.14 Å (6 O)", "Bader_charge_e": -0.75}, {"atom": "O", "its_metals_(and_how_many_O_each_has)": "In at 2.24 Å (5 O), Zn at 2.31 Å (5 O), In at 2.31 Å (6 O)", "Bader_charge_e": -0.66}], "from_the_chosen_site_Å": 3.35, "film's_change": {"furthest_move": "O by 0.76 Å", "move_over_0.5_Å": "1 O", "bonds_broken": "1 In–O and 2 Zn–O", "bonds_made": "1 Zn–O"}, "atoms_within_3.5_Å_xyz": "O 0.36 -0.10 -0.62; O -0.36 0.10 0.62; Ga 2.12 -0.89 -0.65; In -0.69 -1.31 -2.04; In -1.08 2.21 0.78; Zn -1.64 -1.75 1.13; O 2.33 -0.57 1.28; In 0.76 0.06 2.64; O 0.50 2.84 -0.35; O -2.40 -1.45 -0.83; O -2.20 1.69 -1.00; In -0.20 2.04 -2.12; O -0.23 -1.85 2.49; O -2.76 -0.21 1.61; O -0.39 1.82 2.66; O 1.57 -1.37 -2.54; O 3.09 0.70 -1.06; Zn -3.33 0.17 -0.24; O -0.39 0.39 -3.34", "its_own_atoms'_wavenumbers_cm⁻¹": [940, 538, 416, 387, 304, 252], "formation_energy_eV": {"r²SCAN": 0.89, "HSE06": 1.01, "DD-PBE0": 0.98, "HISS": 0.89, "HSE06, relaxed": 1.01}, "to_add_for_a_free_energy_eV": {"against": "0.2 bar of O₂"}}, {"charge": "−1", "starting_structures": "8, of which 6 spread the hole over many atoms", "its_anions": [{"atom": "O", "its_metals_(and_how_many_O_each_has)": "Zn at 2.12 Å (5 O), In at 2.22 Å (6 O), In at 2.40 Å (5 O)", "Bader_charge_e": -0.85, "spin": 0.73}], "atoms_with_at_least_0.1_of_the_hole's_spin": [{"atom": "O", "its_metals_(and_how_many_O_each_has)": "Zn at 2.12 Å (5 O), In at 2.22 Å (6 O), In at 2.40 Å (5 O)", "Bader_charge_e": -0.85, "spin": 0.73, "is_the_defect's_own_atom": true}, {"atom": "O", "its_metals_(and_how_many_O_each_has)": "Ga at 1.79 Å (4 O), Ga at 1.91 Å (5 O), Zn at 1.99 Å (5 O)", "Bader_charge_e": -1.25, "spin": 0.11, "from_the_first_Å": 2.5, "is_the_defect's_own_atom": false}, {"atom": "O", "its_metals_(and_how_many_O_each_has)": "Ga at 1.83 Å (4 O), Zn at 1.97 Å (5 O), In at 2.06 Å (6 O)", "Bader_charge_e": -1.26, "spin": 0.11, "from_the_first_Å": 2.57, "is_the_defect's_own_atom": false}], "from_the_chosen_site_Å": 5.61, "film's_change": {"furthest_move": "O by 0.52 Å", "move_over_0.5_Å": "1 O"}, "atoms_within_3.5_Å_xyz": "O 0.00 0.00 0.00; Zn -0.42 1.26 -1.65; In -0.80 -0.86 1.88; In 1.64 -1.64 -0.59; O 0.97 2.23 -0.60; O -2.09 -1.44 0.39; Ga -1.61 -1.73 -1.35; O 0.82 -2.24 1.33; O -1.65 -0.15 -2.28; O 1.17 0.55 -2.71; O 0.04 -2.55 -1.71; O 3.01 -0.15 -0.85; Ga 2.46 1.50 -1.56; O 0.44 -0.12 3.31", "formation_energy_eV": {"r²SCAN": 0.33, "HSE06": 0.53, "DD-PBE0": -0.03, "HISS": 0.05, "HSE06, relaxed": 0.48}, "of_which_the_images'_correction_in_r²SCAN_eV": 0.13, "the_hole_as_it_relaxed_in_HSE06_directly,_with_that_method's_lengths_and_spins": {"its_anions": [{"atom": "O", "its_metals_(and_how_many_O_each_has)": "Zn at 2.15 Å (5 O), In at 2.22 Å (6 O), In at 2.45 Å (5 O)", "spin": 0.82}], "atoms_with_at_least_0.1_of_the_hole's_spin": [{"atom": "O", "its_metals_(and_how_many_O_each_has)": "Zn at 2.15 Å (5 O), In at 2.22 Å (6 O), In at 2.45 Å (5 O)", "spin": 0.82, "is_the_defect's_own_atom": true}], "from_the_chosen_site_Å": 5.62, "from_the_other_charges'_forms_Å": {"0": 7.8, "−2": 0.4}, "film's_change": {"furthest_move": "O by 0.49 Å"}, "formation_energy_eV": {"HSE06, relaxed": 0.48}}}, {"charge": "−2", "starting_structures": "39", "it_is": "an oxide ion", "its_anions": [{"atom": "O", "its_metals_(and_how_many_O_each_has)": "Ga at 2.06 Å (5 O), Zn at 2.08 Å (5 O), In at 2.13 Å (6 O), In at 2.21 Å (5 O)", "Bader_charge_e": -1.3}], "from_the_chosen_site_Å": 5.9, "film's_change": {"furthest_move": "O by 0.81 Å", "move_over_0.5_Å": "2 O"}, "atoms_within_3.5_Å_xyz": "O 0.00 0.00 0.00; Ga -1.31 -1.25 -0.98; Zn -0.26 1.53 -1.38; In -0.66 -0.54 1.96; In 1.76 -1.29 -0.39; O -1.60 0.21 -2.08; O -2.10 -1.40 0.72; O 1.00 -1.95 1.58; O 0.21 -2.27 -1.54; O 1.10 2.61 -0.43; O 1.31 0.88 -2.50; O 3.15 0.20 -0.63; Ga 2.58 1.85 -1.34; O 0.54 0.22 3.42", "its_own_atoms'_wavenumbers_cm⁻¹": [527, 408, 384], "highest_filled_Kohn–Sham_level,_where_it's_over_the_valence_edge_and_lies_at_the_defect,_from_the_conduction_edge_eV": {"HSE06": -1.69, "DD-PBE0": -2.94, "HISS": -2.56, "HSE06, relaxed": -1.77}, "formation_energy_eV": {"r²SCAN": -0.38, "HSE06": -0.5, "DD-PBE0": -1.54, "HISS": -1.28, "HSE06, relaxed": -0.59}, "of_which_the_images'_correction_in_r²SCAN_eV": 0.51, "to_add_for_a_free_energy_eV": {"against": "0.2 bar of O₂"}}], "between_the_charges'_forms_in_r²SCAN_Å": {"0 and −1": 7.8, "0 and −2": 8.1, "−1 and −2": 0.4}, "levels_from_the_conduction_edge_eV": {"(0/−2)": {"r²SCAN": -0.63, "HSE06": -0.76, "DD-PBE0": -1.26, "HISS": -1.08, "HSE06, relaxed": -0.8}, "(0/−1)": {"r²SCAN": -0.55, "HSE06": -0.49, "DD-PBE0": -1.01, "HISS": -0.84, "HSE06, relaxed": -0.54}, "(−1/−2)": {"r²SCAN": -0.71, "HSE06": -1.03, "DD-PBE0": -1.51, "HISS": -1.33, "HSE06, relaxed": -1.06}}, "those_levels_over_the_valence_edge_eV": {"(0/−2)": {"r²SCAN": 0.64, "HSE06": 1.66, "DD-PBE0": 2.4, "HISS": 2.2, "HSE06, relaxed": 1.69}, "(0/−1)": {"r²SCAN": 0.72, "HSE06": 1.93, "DD-PBE0": 2.66, "HISS": 2.44, "HSE06, relaxed": 1.95}, "(−1/−2)": {"r²SCAN": 0.56, "HSE06": 1.39, "DD-PBE0": 2.15, "HISS": 1.96, "HSE06, relaxed": 1.42}}, "correlation_energy_U,_the_second_electron's_level_less_the_first's_eV": {"r²SCAN": -0.16, "HSE06": -0.54, "DD-PBE0": -0.5, "HISS": -0.48, "HSE06, relaxed": -0.53}, "stablest_of_these_charges_at_the_conduction_edge,_before_any_hop": {"r²SCAN": "−2", "HSE06": "−2", "DD-PBE0": "−2", "HISS": "−2", "HSE06, relaxed": "−2"}, "those_methods_agree_on_it": true, "note_on_the_runs": "A run of rough relaxations has up to four, with the time of all and the steps of the longest.", "run_times": ["rough r²SCAN relaxations of a search, in our DFT code, 33 runs (168 to 169 atoms): 141 to 2,348 s each on 4 vCPUs (AMD EPYC, Intel Xeon).", "relaxations with a learned potential, and not DFT, 2 runs (169 atoms): 7 to 11 s each on one shared H100.", "r²SCAN relaxation and single point, in our DFT code, 4 runs (168 to 169 atoms): 161 to 301 s each on 8 vCPUs (AMD EPYC, Intel Xeon).", "single points in HSE06, DD-PBE0, HISS, with the search for lower states, in our DFT code, 3 runs (169 atoms): 43 to 104 s each on one H100.", "HSE06 relaxation and single point, in our DFT code, 4 runs (169 atoms): 24 to 59 s each on one H100.", "r²SCAN force constants by finite differences, in our DFT code, 3 runs (168 to 169 atoms): 314 to 563 s each on 8 vCPUs (AMD EPYC, Intel Xeon).", "the molecule O₂ in each method, in our DFT code (2 atoms): 46 s on one H200.", "rough r²SCAN relaxations of a search, in our DFT code (168 atoms): 63 s on 8 vCPUs (AMD EPYC).", "single points in HSE06, DD-PBE0, HISS, with the search for lower states, in our DFT code (168 atoms): 43 s on one H200.", "HSE06 relaxation and single point, in our DFT code (168 atoms): 28 s on one H200.", "single points in r²SCAN, HSE06, DD-PBE0, HISS, with the search for lower states, in our DFT code (168 atoms): 124 s on one H200.", "single points in HSE06, with the search for lower states, in our DFT code (168 atoms): 39 s on one H200."]}